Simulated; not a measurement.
{"formula": "BaTiF6", "space_group": "Fm-3m", "property": "spin–orbit splittings at the band edges", "method": {"name": "r²SCAN with spin–orbit coupling", "program": "dft", "known_error": "In our tests on 11 semiconductors with no atom heavier than tellurium, r²SCAN's split-off energies were typically 5% under the measured ones (in Carrier and Wei, arXiv:cond-mat/0403409), while its gaps are usually too narrow, and its spin splittings have had only one test against measurement (Sakano et al., arXiv:1205.3005)."}, "notes": ["The bands, and so the gap, were made self-consistent with spin–orbit coupling, with no atom moved.", "The crystal has an inversion, which with time reversal keeps every level twofold, so no band's spins are split.", "The remaining notes are on the crystal's structure and ground state.", "The gap of a halide in r²SCAN is typically 25 to 35% too narrow, by our tests."], "values": {"r²SCAN_gap_without_the_coupling_eV": 5.54, "r²SCAN_gap_with_the_coupling_eV": 5.52, "valence_top_at": "Γ", "conduction_bottom_at": "Γ", "valence_split_off_energy_eV": 0.032, "valence_spin_splitting_meV": 0, "valence_spin_splitting_coefficient_α_eV_Å": 0, "conduction_spin_splitting_meV": 0, "conduction_spin_splitting_coefficient_α_eV_Å": 0}, "structure": {"cell": {"a": 8.936}, "sites": [["Ba", "4a", 0, 0, 0], ["Ti", "4b", 0.5, 0.5, 0.5], ["F", "24e", 0.2905, 0, 0]], "relaxed_in": "r²SCAN", "starting_structure": "a calculated one from the Alexandria database"}, "ground_state": {"method": "r²SCAN", "program": "dft", "energy_above_hull_meV_per_atom": 71, "magnetic_order": "none"}, "notes_on_the_results": {"notes": ["Without the coupling, the valence edge at Γ is a threefold level. With it, the edge there is fourfold, counting spins, and a twofold level lies 32 meV lower, which is the split-off energy.", "Without the coupling, the conduction edge at X has three levels within 147 meV. With it, the second pair of levels there lies 136 meV higher than the first, and the third 164 meV higher. The closest fit to one threefold level has a split-off energy of 38 meV. That doesn't count as a value, since unrelated levels can fit so small an energy by chance.", "The remaining notes are on the crystal's structure and ground state.", "The crystal lies 71 meV per atom above another structure of this formula, one from the Materials Project in space group R-3m."]}, "run_times": {"this_property": ["r²SCAN+SOC single point with band energies (8 atoms, 4×4×4 k-mesh, with a search for the band edges over many further k-points): 6 s on 16 vCPUs (AMD EPYC)."]}}